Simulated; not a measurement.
{"material": "amorphous As₃₉Sb₁₆Ge₈Te₃₇", "nominal_atomic_percent": {"As": 39.0, "Ge": 8.0, "Sb": 16.0, "Te": 37.0}, "how_its_cells_were_made": "A learned potential (a NEP) cooled 6 melts of about 100 atoms (starting temperature 1200 K) at 0.7 K/ps, under 0.3 GPa, and another, PET-MAD, annealed them. VASP, in r²SCAN+rVV10 without spin, then relaxed each glass's atoms and volume at 0 K. The melts were cooled under a load, which was chosen to bring six trial glasses near their measured densities. So fast a quench leaves more disorder than a real glass has, and the composition may really crystallise or unmix.", "cells": 6, "density": {"method": "The volume that VASP's r²SCAN+rVV10 gave after the learned potential's quench.", "known_error": "It was about 4% under the measured density in 32 chalcogenide glasses and films.", "g_per_cm3": 5.52}, "thermal_conductivity": {"method": "Calculated by the harmonic theory of Allen and Feldman, in r²SCAN+rVV10 without spin, by our plane-wave PAW DFT code. That relaxed each cell's atoms again at its volume, to 0.003 eV/Å, and found its force constants by perturbation theory, at 300 eV and Γ. They were interpolated to 4×4×4 wavevectors, with the long-ranged forces of the Born charges. Those forces are left out in cells 1, 2, 4 and 6, and the levels there are smeared by 0.05 eV. A mode's diffusivity sums its couplings to the others by the heat flux, and we gave that sum's delta function a Gaussian's standard deviation of 0.32 to 0.35 meV, which is four spacings of the lower half of the modes. The modes have Bose–Einstein statistics, and the structure is frozen at every temperature. Anharmonicity, the long free paths of sound waves, any electrons' heat and a film's interfaces are left out.", "known_error": "It usually reads low, and it failed its check on changes. For about 35 chalcogenide glasses and films at room temperature, it gave a median of about 0.75 of the measured value, and 0.6 to 1.15 for eight in ten. Most bulk selenides read about 0.7, as did Ge₂Sb₂Te₅, the best-measured film, while one laboratory's films and two Te-rich glasses mostly read high. It followed the changes among bulk Ge–Ga–Se glasses, but among like tellurides it did worse than assuming none. Other temperatures are unchecked, and many such glasses soften or crystallise below 600 K.", "numerical_tests": "In tests on about ten chalcogenide cells, another k-point moved the value at 300 K by up to 4%, and the recommended 500 eV by about 1% at most. Leaving out the Born charges' forces lowered it by 2 to 6%. VASP's force constants, with our own sum, gave 7% more in one cell. Twice the atoms moved GeSe₂'s by −1 ± 3%.", "at_300_k_w_per_m_k": 0.15, "its_standard_error_over_the_cells": 0.004, "by_cell_at_300_k_w_per_m_k": {"1": 0.151, "2": 0.15, "3": 0.138, "4": 0.156, "5": 0.165, "6": 0.137}, "thermal_diffusivity_at_300_k_mm2_per_s": 0.114, "by_temperature_w_per_m_k": {"100 K": 0.14, "150 K": 0.145, "200 K": 0.148, "250 K": 0.149, "300 K": 0.15, "400 K": 0.15, "500 K": 0.15, "600 K": 0.151}, "notes_on_the_results": {"cautions": ["Cell 1: Its response to a field was very uneven, or off by over 10% by the program's estimate, so it was run again without the field."]}}, "minimum_thermal_conductivity": {"method": "Cahill and Pohl's formula, for comparison, with the speeds of sound from Voigt's averages of VASP's r²SCAN+rVV10 elastic constants. For those a learned potential proposed how the ions follow a strain.", "known_error": "It reads high. For about 35 chalcogenides, the value at 300 K was a median 1.3 times the measured one, and 1.1 to 2.1 for eight in ten. Such cells' Young's moduli average about 14% under the measured ones, so the speeds are probably a little low.", "longitudinal_and_transverse_speeds_km_per_s": [2.46, 1.33], "at_300_k_w_per_m_k": 0.29, "at_high_temperature_w_per_m_k": 0.29}, "thermodynamics": {"method": "Our harmonic sums over the same r²SCAN+rVV10 modes of our DFT code, at constant volume.", "known_error": "They weren't checked against measurements. They leave out anharmonicity, expansion, the glass transition and the configurational entropy.", "heat_capacity_j_per_g_k": {"100 K": 0.187, "150 K": 0.214, "200 K": 0.227, "250 K": 0.233, "300 K": 0.237, "400 K": 0.24, "500 K": 0.242, "600 K": 0.243}, "vibrational_entropy_at_300_k_j_per_k_and_mole_of_atoms": 44.7, "zero_point_energy_mev_per_atom": 22.2}, "vibrations": {"method": "Our sums over the same harmonic r²SCAN+rVV10 modes and Allen–Feldman diffusivities of our DFT code, with the cells pooled. A participation ratio is 1 where all atoms share a mode's energy equally.", "known_error": "They weren't checked against measurements. In four cells of various glasses, VASP's wavenumbers agreed within about 5 cm⁻¹ (root mean square). So small a cell describes the lowest band poorly, and overstates a localised mode's participation ratio.", "columns": ["per cent of the modes", "their mean diffusivity in mm²/s", "per cent of the conductivity at 300 K", "their mean participation ratio at Γ", "per cent of the infrared intensity at Γ, by the Born charges of cells 3 and 5"], "by_wavenumber_per_cm": {"0 to 20": [2.4, 0.532, 11.4, 0.33, 0.5], "20 to 40": [10.0, 0.299, 27.0, 0.43, 4.8], "40 to 60": [13.6, 0.204, 25.0, 0.44, 6.4], "60 to 80": [13.2, 0.147, 17.4, 0.44, 8.8], "80 to 100": [10.5, 0.099, 9.3, 0.4, 9.9], "100 to 120": [5.6, 0.054, 2.7, 0.24, 9.0], "120 to 140": [5.6, 0.033, 1.6, 0.16, 13.4], "140 to 160": [6.4, 0.026, 1.5, 0.14, 14.8], "160 to 180": [6.1, 0.02, 1.0, 0.1, 8.6], "180 to 200": [7.7, 0.018, 1.2, 0.11, 10.2], "200 to 220": [8.3, 0.017, 1.1, 0.12, 6.9], "220 to 240": [6.4, 0.012, 0.6, 0.09, 3.8], "240 to 260": [3.8, 0.006, 0.2, 0.05, 2.6], "260 to 280": [0.3, 0.0, 0.0, 0.03, 0.3]}}, "run_times": ["r²SCAN+rVV10 relaxation, perturbation theory with a field and Allen–Feldman sums in our DFT code, 3 runs (98 atoms): 931 to 1,297 s each on 16 vCPUs (AMD EPYC).", "r²SCAN+rVV10 relaxation, perturbation theory and Allen–Feldman sums in our DFT code, 4 runs (98 to 102 atoms): 818 to 2,988 s each on 16 vCPUs (AMD EPYC)."]}